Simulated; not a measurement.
{"formula": "BaSr3Ga", "space_group": "C2/m", "property": "magnetic ground state among collinear orders", "method": {"name": "r²SCAN", "program": "dft", "known_error": "On metals with no moment on V to Ni or in an f shell in our tests, it told rightly whether a magnet has a net moment or is an antiferromagnet in 4 of 7, gave moments to 7 of 18 that have no magnetic order, and made weak magnets' moments several times too large. Its competing phases and elements may have used any of our builds. Put on one zero, their energies agreed within 0.13 meV per atom in nine of ten, but about one magnetic run in fifty ended in another state."}, "notes": ["The moments are spins alone, and a site's is that within a sphere whose radius is about 0.4 of its atom's shortest bond.", "A label such as Sr2 counts that element's sites, in the structure's order."], "caution": "Some of these results are doubtful; see the notes after them.", "values": {"magnetic_order": "antiferromagnetic", "kind_of_order_is_decided_in_this_method": true, "net_moment_μB_per_formula_unit": 0.0, "site_moments_μB": {"Ba": [0.07, -0.07], "Sr2": [0.03, -0.03], "Ga": [0.21, -0.21]}}, "structure": {"cell": {"a": 13.327, "b": 5.455, "c": 13.708, "beta": 112.28}, "sites": [["Ba", "4i", 0.1291, 0, 0.194], ["Sr", "4i", 0.1781, 0, 0.5683], ["Sr", "4i", 0.3571, 0, 0.0368], ["Sr", "4i", 0.4735, 0, 0.3337], ["Ga", "4i", 0.1544, 0, 0.807]], "relaxed_in": "r²SCAN", "starting_structure": "a calculated one from the Alexandria database"}, "ground_state": {"method": "r²SCAN", "program": "dft", "energy_above_hull_meV_per_atom": 49}, "notes_on_the_results": {"notes": ["By their coarse meshes of k-points, the list's energies can be several meV off.", "Spins are parallel out to 7.20 Å, and opposed in half of the Ga–Ga pairs at 7.84 Å and in none at 8.71 Å. The spins form (001) layers 4.9 to 7.8 Å apart, two up and two down. DFT often gives a metal weak moments that the real one lacks, so this one's may not be real.", "This is the lowest state found from 12 collinear starts. The list's distances and energies, per Ga, are from rougher runs with fewer k-points, on the structure relaxed from parallel spins. With the two compared states relaxed and with the full k-points, this state lies 19.1 meV per Ga below the state whose large Ba spins are parallel. The list leaves out further states, from +6.7 up."]}}